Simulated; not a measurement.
{"formula": "In4Se3", "space_group": "Pnnm", "property": "sound speeds, the Debye temperature, and rough estimates of the thermal conductivity", "method": {"name": "Christoffel's equation for sound, starting from the crystal as relaxed in AM05", "program": "VASP 6.6.1", "run_in": "AM05", "by_quantity": ["Debye temperature, longitudinal speed of sound, transverse speed of sound: AM05, from the elastic constants"], "in_general": "The elastic constants, from strained cells in the ground state's own method, give the speeds and the Debye temperature. Cahill's model gives the conductivity of a glass, and Slack's formula a rough one for the crystal, with no scattering calculated and the anharmonicity guessed from Poisson's ratio. In our test on 51 measured crystals, with r²SCAN's elastic constants, Slack's was typically off by a factor of 2.6, either way. The ground state's own program gives the stresses. Our own scripts fit the elastic constants to them, and apply the published formulas."}, "values": {"longitudinal_sound_speed_of_a_polycrystal_in_km/s": 2.91, "shear_sound_speed_of_a_polycrystal_in_km/s": 1.65, "Debye_mean_of_the_sound_speeds_in_km/s": 1.81, "highest_sound_speed_in_any_direction_in_km/s": 3.3, "lowest_sound_speed_in_any_direction_in_km/s": 1.22, "acoustic_impedance_of_a_polycrystal_in_MRayl": 17.5, "Debye_temperature_from_the_elastic_constants_in_K": 179, "least_lattice_thermal_conductivity_at_300_K_by_Cahill's_model_in_W/(m_K)": 0.37, "lattice_thermal_conductivity_at_300_K_by_Slack's_formula_in_W/(m_K)": 0.8}, "structure": {"cell": {"a": 12.294, "b": 15.166, "c": 4.126}, "sites": [["In", "4g", 0.0222, 0.1845, 0], ["In", "4g", 0.1039, 0.4234, 0], ["In", "4g", 0.1438, 0.0301, 0], ["In", "4g", 0.1628, 0.7079, 0], ["Se", "4g", 0.3442, 0.4211, 0], ["Se", "4g", 0.3504, 0.093, 0], ["Se", "4g", 0.3643, 0.7692, 0]], "relaxed_in": "AM05", "starting_structure": "a calculated one from the Materials Project"}, "notes_on_the_results": {"notes": ["Sound, from the elastic constants by VASP's AM05: in a polycrystal 2.91 km/s lengthwise and 1.65 in shear, from a bulk modulus of 29.2 GPa, a shear modulus of 16.3 GPa and a density of 6.01 g/cm³. Its acoustic impedance is 17.5 MRayl.", "The three waves' speeds in km/s are 3.08, 1.66 and 1.61 along a; 2.38, 2.05 and 1.66 along b; 3.18, 2.05 and 1.61 along c. Over all directions they range from 1.22 to 3.30.", "Debye temperature: 179 K, from a mean speed of 1.81 km/s, which is over the single crystal's directions and weights the slowest waves most.", "Cahill's model gives 0.37 W/(m K) at 300 K for the conductivity that its lattice would have as a glass, which is roughly the least that it could have.", "Slack's formula gives 0.8 W/(m K) at 300 K, for 28 atoms in the primitive cell and a Grüneisen parameter of 1.57, which is only guessed from Poisson's ratio, 0.26. No scattering of phonons was calculated."]}, "run_times": {"this_calculation": ["The learned potential PET-OMat, finite-difference Hessian to precondition DFT's relaxation, 7 runs (28 atoms): 12 to 16 s each on 4 vCPUs (AMD EPYC), summing to 1.7 min.", "VASP, AM05 relaxation in a fixed cell for the elastic constants, 7 runs (28 atoms, 280 k-points): from 58 min to 3.0 h (both of those: 3 steps) on 32 vCPUs, summing to 14 h.", "VASP, AM05 single point for the elastic constants (28 atoms, 280 k-points): 23 min on 32 vCPUs (AMD EPYC).", "Together these used 473 vCPU-hours."]}}